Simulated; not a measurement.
{"formula": "NaCa2Si3O8(OH)", "space_group": "P-1", "property": "Seebeck coefficient against doping and temperature", "of": {"carriers": "electrons"}, "method": {"name": "Boltzmann equation at a constant relaxation time, on r²SCAN's bands with spin–orbit coupling", "program": "The DFT code and BoltzTraP2 26.3.1", "known_error": "In our only tests with gaps over 1 eV in r²SCAN, on three oxides and TiCoSb, whose gaps reach 2.2 eV, it fell short of all 14 measured coefficients, typically by a third."}, "notes": ["BoltzTraP2 interpolated the bands from 194 k-points that symmetry leaves distinct, and misses further points near the edges by about 1 meV.", "Each mass is that of one parabolic band with as many electrons and the same conductivity or Seebeck coefficient.", "The values without an axis are for grains of all orientations side by side. In so low a symmetry the axes are the conductivity's principal ones, which are found anew at each doping and temperature.", "While one sign of carrier conducts, the coefficient depends on how the relaxation time changes with energy, and not on its length. The second set of values has scattering in proportion to the density of states, which in doped crystals missed measurements by more, nearly always falling short, and sometimes had the wrong sign.", "The highest power factor is sought among the dopings of 10¹⁷ to 10²¹ per cm³ that give the coefficient the carriers' own sign, and leave the Fermi level within 0.5 eV of the gap.", "Doping only moves the Fermi level in the static crystal's bands, which is crude at 10²¹ per cm³. Phonon drag and polarons are left out, and whether the crystal can be so doped or so heated isn't calculated.", "The remaining notes are on the crystal's structure and ground state.", "The gap in r²SCAN is typically 20 to 30% too narrow, by our tests."], "caution": "Some of these results are doubtful; see the notes after them.", "structure": {"cell": {"a": 7.027, "b": 7.033, "c": 7.971, "alpha": 102.44, "beta": 95.27, "gamma": 90.71}, "sites": [["Na", "2i", 0.1579, 0.2444, 0.4459], ["Ca", "2i", 0.3572, 0.9049, 0.1441], ["Ca", "2i", 0.3588, 0.4159, 0.1528], ["H", "2i", 0.032, 0.1354, 0.1639], ["Si", "2i", 0.1536, 0.5466, 0.784], ["Si", "2i", 0.1637, 0.0989, 0.7797], ["Si", "2i", 0.3552, 0.7645, 0.5486], ["O", "2i", 0.0405, 0.9946, 0.1858], ["O", "2i", 0.0431, 0.3464, 0.1808], ["O", "2i", 0.1137, 0.3085, 0.7346], ["O", "2i", 0.2256, 0.5895, 0.6022], ["O", "2i", 0.2263, 0.9644, 0.5986], ["O", "2i", 0.3224, 0.6038, 0.9388], ["O", "2i", 0.3267, 0.1125, 0.936], ["O", "2i", 0.3746, 0.7132, 0.3458], ["O", "2i", 0.4461, 0.2028, 0.3296]], "relaxed_in": "r²SCAN", "starting_structure": "a measured one from the Crystallography Open Database"}, "values": {"net_doping_per_cm3": [1e+18, 1e+19, 1e+20, 1e+21], "seebeck_coefficient_microvolt_per_K": {"300 K": [-399, -209, -66, null], "600 K": [-489, -294, -120, null], "900 K": [-542, -346, -163, null]}, "seebeck_coefficient_with_scattering_by_density_of_states_microvolt_per_K": {"300 K": [-350, -166, -43, null], "600 K": [-440, -247, -84, null], "900 K": [-493, -297, -120, null]}, "seebeck_coefficient_by_axis_microvolt_per_K": {"best conducting": {"300 K": [-399, -209, -66, null], "600 K": [-489, -294, -121, null], "900 K": [-542, -346, -162, null]}, "second": {"300 K": [-399, -209, -66, null], "600 K": [-489, -294, -121, null], "900 K": [-543, -346, -163, null]}, "third": {"300 K": [-399, -209, -66, null], "600 K": [-489, -293, -120, null], "900 K": [-542, -346, -162, null]}}, "conductivity_over_relaxation_time_1e18_per_ohm_m_s": {"300 K": [0.058, 0.58, 5.6, null], "600 K": [0.056, 0.56, 5.5, null], "900 K": [0.055, 0.55, 5.3, null]}, "conductivity_over_relaxation_time_by_axis_1e18_per_ohm_m_s": {"best conducting": {"300 K": [0.061, 0.6, 5.8, null], "600 K": [0.059, 0.59, 5.7, null], "900 K": [0.058, 0.57, 5.6, null]}, "second": {"300 K": [0.058, 0.58, 5.6, null], "600 K": [0.057, 0.57, 5.5, null], "900 K": [0.055, 0.55, 5.4, null]}, "third": {"300 K": [0.055, 0.55, 5.3, null], "600 K": [0.053, 0.53, 5.2, null], "900 K": [0.052, 0.52, 5.1, null]}}, "fermi_level_above_the_conduction_band_bottom_eV": {"300 K": [-0.05, 0.02, 0.16, null], "600 K": [-0.16, -0.04, 0.14, null], "900 K": [-0.29, -0.11, 0.12, null]}, "conductivity_mass_in_electron_masses": {"300 K": [0.49, 0.49, 0.51, null], "600 K": [0.5, 0.5, 0.52, null], "900 K": [0.51, 0.51, 0.53, null]}, "seebeck_mass_in_electron_masses": {"300 K": [0.48, 0.48, 0.49, null], "600 K": [0.48, 0.48, 0.49, null], "900 K": [0.49, 0.49, 0.49, null]}, "highest_power_factor_over_relaxation_time_1e10_W_per_m_K2_s": {"300 K": 2.9, "600 K": 8.0, "900 K": 14}, "doping_at_that_power_factor_per_cm3": {"300 K": 3e+19, "600 K": 8e+19, "900 K": 2e+20}, "seebeck_coefficient_at_that_power_factor_microvolt_per_K": {"300 K": -129, "600 K": -135, "900 K": -132}, "gap_of_these_bands_eV": 5.66}, "ground_state": {"method": "r²SCAN", "program": "dft", "energy_above_hull_meV_per_atom": 0, "magnetic_order": "none"}, "notes_on_the_results": {"notes": ["The bands have a gap of 5.66 eV, against a gap of 5.67 eV without spin–orbit coupling.", "Within 0.3 eV of their bottom, the conduction bands have minima at Γ (one valley).", "A null Seebeck coefficient at one doping is where the Fermi level would lie over 0.5 eV beyond the gap, which wasn't calculated."]}, "run_times": {"this_property": ["r²SCAN+SOC single point with band energies, 3 runs (32 atoms, 24 k-points): from 40 s (bands at 61 k-points) to 82 s (bands at 111 k-points) on 16 vCPUs (AMD EPYC), summing to 2.9 min.", "BoltzTraP2, band interpolation and Boltzmann transport (32 atoms, 19 bands, 194 irreducible k-points): 6 s on 4 vCPUs (AMD EPYC).", "BoltzTraP2, band interpolation and search for valleys (32 atoms, 19 bands, 194 irreducible k-points): 3 s on 4 vCPUs (AMD EPYC).", "Together these used 47 vCPU-minutes."]}}